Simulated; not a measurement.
{"series": "Core levels after adsorption of GaMe3 on bare oxides", "what_changes": "the oxide", "about": "These values are gathered from the members' own records, and the series may have further members that aren't given here. A pair of members is compared in the methods that have both. The methods disagree on it if two put it in opposite orders, each by more than any stated margin, and it's otherwise too close to tell if one is within that margin. Signs are counted likewise. A percentage is null where the mean size is within the margin. Agreement between methods doesn't show that they're right.", "quantities": [{"quantity": "Ga 2p3/2 binding energy from the clean face's vacuum level, in eV", "methods_and_checks": ["Plane-wave PAW DFT in VASP 6.6.1, as the difference of total energies with and without a core hole, corrected on a surface for the hole's periodic images. Each functional takes the same structure, which r²SCAN+rVV10 in our DFT code relaxed, mostly from a learned potential's proposal. Each element's binding energies are tied to one measured line, so the functionals' agreement on their size shows little, and it's their changes between members that test them. The runs have a frozen core, and on our test molecules r²SCAN's 2p shifts of Al, Si, P and S were on average 6 to 7% larger than all-electron PySCF's, by up to 0.6 eV, and some metals' were off by as large a share or more. A small shift whose initial- and final-state parts nearly cancel can be off by a larger one. A member with unlike atoms of an element gives the sort that its note names. Unless the quantity names an element, that atom can be of another element from one member to the next, as the one that binds comes first. Outside metals each face has its own zero, its vacuum level, so a change of binding energy between faces includes that of their potentials, and spectra wouldn't show it as it stands. Members can differ in their site and coverage, and their own records have the known errors."], "members": [{"member": "bare MgO(100)", "note": "2p3/2 of Ga in GaMe3, bonded to 3 C, and to O of the surface; its sort is unchecked against measurements", "r²SCAN": 1120.94, "HSE06": 1120.9, "PBEsol": 1120.84}, {"member": "bare α-Al₂O₃(0001)", "note": "2p3/2 of Ga in GaMe3, bonded to 3 C, and to O of the surface; its sort is unchecked against measurements", "r²SCAN": 1122.7, "HSE06": 1122.71, "PBEsol": 1122.53}, {"member": "bare anatase TiO₂(101)", "note": "2p3/2 of Ga in GaMe3, bonded to 3 C, and to O of the surface; its sort is unchecked against measurements", "r²SCAN": 1121.36, "HSE06": 1121.38, "PBEsol": 1121.24}, {"member": "bare monoclinic ZrO₂(-111)", "note": "2p3/2 of Ga in GaMe3, bonded to 3 C, and to O of the surface; its sort is unchecked against measurements", "r²SCAN": 1121.54, "HSE06": 1121.57, "PBEsol": 1121.43}, {"member": "bare monoclinic HfO₂(-111)", "note": "2p3/2 of Ga in GaMe3, bonded to 3 C, and to O of the surface; its sort is unchecked against measurements", "r²SCAN": 1121.35, "HSE06": 1121.35, "PBEsol": 1121.25}], "agreement": {"margin": 0.1, "all methods": {"on_each_member's_sign": {"agree": 5, "disagree": 0}, "on_each_pair's_order": {"agree": 9, "disagree": 0, "too_close_to_tell": 1}}, "HSE06 against r²SCAN": {"on_each_member's_sign": {"agree": 5, "disagree": 0}, "on_each_pair's_order": {"agree": 9, "disagree": 0, "too_close_to_tell": 1}, "mean_difference": 0.004, "mean_absolute_difference_as_percent_of_the_mean_size": 0.0, "mean_absolute_difference_in_changes_between_members_as_percent_of_their_mean_size": 4.3}, "PBEsol against r²SCAN": {"on_each_member's_sign": {"agree": 5, "disagree": 0}, "on_each_pair's_order": {"agree": 9, "disagree": 0, "too_close_to_tell": 1}, "mean_difference": -0.12, "mean_absolute_difference_as_percent_of_the_mean_size": 0.0, "mean_absolute_difference_in_changes_between_members_as_percent_of_their_mean_size": 4.3}}}, {"quantity": "shift from free GaMe3's Ga bonded to 3 C, in eV", "methods_and_checks": ["Plane-wave PAW DFT in VASP 6.6.1, as the difference of total energies with and without a core hole, corrected on a surface for the hole's periodic images. Each functional takes the same structure, which r²SCAN+rVV10 in our DFT code relaxed, mostly from a learned potential's proposal. Each element's binding energies are tied to one measured line, so the functionals' agreement on their size shows little, and it's their changes between members that test them. The runs have a frozen core, and on our test molecules r²SCAN's 2p shifts of Al, Si, P and S were on average 6 to 7% larger than all-electron PySCF's, by up to 0.6 eV, and some metals' were off by as large a share or more. A small shift whose initial- and final-state parts nearly cancel can be off by a larger one. A member with unlike atoms of an element gives the sort that its note names. Unless the quantity names an element, that atom can be of another element from one member to the next, as the one that binds comes first. Outside metals each face has its own zero, its vacuum level, so a change of binding energy between faces includes that of their potentials, and spectra wouldn't show it as it stands. Members can differ in their site and coverage, and their own records have the known errors."], "members": [{"member": "bare MgO(100)", "note": "2p3/2 of Ga in GaMe3, bonded to 3 C, and to O of the surface; counted from free GaMe3's Ga bonded to 3 C; its sort is unchecked against measurements", "r²SCAN": -2.22, "HSE06": -2.26, "PBEsol": -2.23}, {"member": "bare α-Al₂O₃(0001)", "note": "2p3/2 of Ga in GaMe3, bonded to 3 C, and to O of the surface; counted from free GaMe3's Ga bonded to 3 C; its sort is unchecked against measurements", "r²SCAN": -0.46, "HSE06": -0.45, "PBEsol": -0.54}, {"member": "bare anatase TiO₂(101)", "note": "2p3/2 of Ga in GaMe3, bonded to 3 C, and to O of the surface; counted from free GaMe3's Ga bonded to 3 C; its sort is unchecked against measurements", "r²SCAN": -1.79, "HSE06": -1.78, "PBEsol": -1.83}, {"member": "bare monoclinic ZrO₂(-111)", "note": "2p3/2 of Ga in GaMe3, bonded to 3 C, and to O of the surface; counted from free GaMe3's Ga bonded to 3 C; its sort is unchecked against measurements", "r²SCAN": -1.61, "HSE06": -1.59, "PBEsol": -1.64}, {"member": "bare monoclinic HfO₂(-111)", "note": "2p3/2 of Ga in GaMe3, bonded to 3 C, and to O of the surface; counted from free GaMe3's Ga bonded to 3 C; its sort is unchecked against measurements", "r²SCAN": -1.81, "HSE06": -1.81, "PBEsol": -1.82}], "agreement": {"margin": 0.1, "all methods": {"on_each_member's_sign": {"agree": 5, "disagree": 0}, "on_each_pair's_order": {"agree": 9, "disagree": 0, "too_close_to_tell": 1}}, "HSE06 against r²SCAN": {"on_each_member's_sign": {"agree": 5, "disagree": 0}, "on_each_pair's_order": {"agree": 9, "disagree": 0, "too_close_to_tell": 1}, "mean_difference": 0.0, "mean_absolute_difference_as_percent_of_the_mean_size": 1.0, "mean_absolute_difference_in_changes_between_members_as_percent_of_their_mean_size": 3.5}, "PBEsol against r²SCAN": {"on_each_member's_sign": {"agree": 5, "disagree": 0}, "on_each_pair's_order": {"agree": 9, "disagree": 0, "too_close_to_tell": 1}, "mean_difference": -0.034, "mean_absolute_difference_as_percent_of_the_mean_size": 2.2, "mean_absolute_difference_in_changes_between_members_as_percent_of_their_mean_size": 4.6}}}, {"quantity": "C 1s binding energy from the clean face's vacuum level, in eV", "methods_and_checks": ["Plane-wave PAW DFT in VASP 6.6.1, as the difference of total energies with and without a core hole, corrected on a surface for the hole's periodic images. Each functional takes the same structure, which r²SCAN+rVV10 in our DFT code relaxed, mostly from a learned potential's proposal. Each element's binding energies are tied to one measured line, so the functionals' agreement on their size shows little, and it's their changes between members that test them. The runs have a frozen core, and on our test molecules r²SCAN's 2p shifts of Al, Si, P and S were on average 6 to 7% larger than all-electron PySCF's, by up to 0.6 eV, and some metals' were off by as large a share or more. A small shift whose initial- and final-state parts nearly cancel can be off by a larger one. A member with unlike atoms of an element gives the sort that its note names. Unless the quantity names an element, that atom can be of another element from one member to the next, as the one that binds comes first. Outside metals each face has its own zero, its vacuum level, so a change of binding energy between faces includes that of their potentials, and spectra wouldn't show it as it stands. Members can differ in their site and coverage, and their own records have the known errors."], "members": [{"member": "bare MgO(100)", "note": "1s of C in GaMe3, bonded to 3 H and Ga; its sort is unchecked against measurements", "r²SCAN": 288.08, "HSE06": 288.07, "PBEsol": 288.16}, {"member": "bare α-Al₂O₃(0001)", "note": "1s of C in GaMe3, bonded to 3 H and Ga, and to Al of the surface; its sort is unchecked against measurements", "r²SCAN": 289.6, "HSE06": 289.62, "PBEsol": 289.67}, {"member": "bare anatase TiO₂(101)", "note": "1s of C in GaMe3, bonded to 3 H and Ga; its sort is unchecked against measurements", "r²SCAN": 288.33, "HSE06": 288.38, "PBEsol": 288.39}, {"member": "bare monoclinic ZrO₂(-111)", "note": "1s of C in GaMe3, bonded to 3 H and Ga, and to Zr of the surface; its sort is unchecked against measurements", "r²SCAN": 288.54, "HSE06": 288.58, "PBEsol": 288.61}, {"member": "bare monoclinic HfO₂(-111)", "note": "1s of C in GaMe3, bonded to 3 H and Ga, and to Hf of the surface; its sort is unchecked against measurements", "r²SCAN": 288.63, "HSE06": 288.67, "PBEsol": 288.72}], "agreement": {"margin": 0.1, "all methods": {"on_each_member's_sign": {"agree": 5, "disagree": 0}, "on_each_pair's_order": {"agree": 9, "disagree": 0, "too_close_to_tell": 1}}, "HSE06 against r²SCAN": {"on_each_member's_sign": {"agree": 5, "disagree": 0}, "on_each_pair's_order": {"agree": 9, "disagree": 0, "too_close_to_tell": 1}, "mean_difference": 0.028, "mean_absolute_difference_as_percent_of_the_mean_size": 0.0, "mean_absolute_difference_in_changes_between_members_as_percent_of_their_mean_size": 4.2}, "PBEsol against r²SCAN": {"on_each_member's_sign": {"agree": 5, "disagree": 0}, "on_each_pair's_order": {"agree": 9, "disagree": 0, "too_close_to_tell": 1}, "mean_difference": 0.074, "mean_absolute_difference_as_percent_of_the_mean_size": 0.0, "mean_absolute_difference_in_changes_between_members_as_percent_of_their_mean_size": 2.1}}}, {"quantity": "shift from free GaMe3's C bonded to 3 H and Ga, in eV", "methods_and_checks": ["Plane-wave PAW DFT in VASP 6.6.1, as the difference of total energies with and without a core hole, corrected on a surface for the hole's periodic images. Each functional takes the same structure, which r²SCAN+rVV10 in our DFT code relaxed, mostly from a learned potential's proposal. Each element's binding energies are tied to one measured line, so the functionals' agreement on their size shows little, and it's their changes between members that test them. The runs have a frozen core, and on our test molecules r²SCAN's 2p shifts of Al, Si, P and S were on average 6 to 7% larger than all-electron PySCF's, by up to 0.6 eV, and some metals' were off by as large a share or more. A small shift whose initial- and final-state parts nearly cancel can be off by a larger one. A member with unlike atoms of an element gives the sort that its note names. Unless the quantity names an element, that atom can be of another element from one member to the next, as the one that binds comes first. Outside metals each face has its own zero, its vacuum level, so a change of binding energy between faces includes that of their potentials, and spectra wouldn't show it as it stands. Members can differ in their site and coverage, and their own records have the known errors."], "members": [{"member": "bare MgO(100)", "note": "1s of C in GaMe3, bonded to 3 H and Ga; counted from free GaMe3's C bonded to 3 H and Ga; its sort is unchecked against measurements", "r²SCAN": -1.49, "HSE06": -1.53, "PBEsol": -1.52}, {"member": "bare α-Al₂O₃(0001)", "note": "1s of C in GaMe3, bonded to 3 H and Ga, and to Al of the surface; counted from free GaMe3's C bonded to 3 H and Ga; its sort is unchecked against measurements", "r²SCAN": 0.03, "HSE06": 0.02, "PBEsol": 0.0}, {"member": "bare anatase TiO₂(101)", "note": "1s of C in GaMe3, bonded to 3 H and Ga; counted from free GaMe3's C bonded to 3 H and Ga; its sort is unchecked against measurements", "r²SCAN": -1.24, "HSE06": -1.22, "PBEsol": -1.29}, {"member": "bare monoclinic ZrO₂(-111)", "note": "1s of C in GaMe3, bonded to 3 H and Ga, and to Zr of the surface; counted from free GaMe3's C bonded to 3 H and Ga; its sort is unchecked against measurements", "r²SCAN": -1.04, "HSE06": -1.02, "PBEsol": -1.06}, {"member": "bare monoclinic HfO₂(-111)", "note": "1s of C in GaMe3, bonded to 3 H and Ga, and to Hf of the surface; counted from free GaMe3's C bonded to 3 H and Ga; its sort is unchecked against measurements", "r²SCAN": -0.94, "HSE06": -0.93, "PBEsol": -0.95}], "agreement": {"margin": 0.1, "all methods": {"on_each_member's_sign": {"agree": 4, "disagree": 0, "too_close_to_tell": 1}, "on_each_pair's_order": {"agree": 9, "disagree": 0, "too_close_to_tell": 1}}, "HSE06 against r²SCAN": {"on_each_member's_sign": {"agree": 4, "disagree": 0, "too_close_to_tell": 1}, "on_each_pair's_order": {"agree": 9, "disagree": 0, "too_close_to_tell": 1}, "mean_difference": 0.0, "mean_absolute_difference_as_percent_of_the_mean_size": 2.1, "mean_absolute_difference_in_changes_between_members_as_percent_of_their_mean_size": 4.5}, "PBEsol against r²SCAN": {"on_each_member's_sign": {"agree": 4, "disagree": 0, "too_close_to_tell": 1}, "on_each_pair's_order": {"agree": 9, "disagree": 0, "too_close_to_tell": 1}, "mean_difference": -0.028, "mean_absolute_difference_as_percent_of_the_mean_size": 3.0, "mean_absolute_difference_in_changes_between_members_as_percent_of_their_mean_size": 2.7}}}, {"quantity": "shift from the substrate's own line, of a surface atom that the species has changed, in eV", "methods_and_checks": ["Plane-wave PAW DFT in VASP 6.6.1, as the difference of total energies with and without a core hole, corrected on a surface for the hole's periodic images. Each functional takes the same structure, which r²SCAN+rVV10 in our DFT code relaxed, mostly from a learned potential's proposal. Each element's binding energies are tied to one measured line, so the functionals' agreement on their size shows little, and it's their changes between members that test them. The runs have a frozen core, and on our test molecules r²SCAN's 2p shifts of Al, Si, P and S were on average 6 to 7% larger than all-electron PySCF's, by up to 0.6 eV, and some metals' were off by as large a share or more. A small shift whose initial- and final-state parts nearly cancel can be off by a larger one. A member with unlike atoms of an element gives the sort that its note names. Unless the quantity names an element, that atom can be of another element from one member to the next, as the one that binds comes first. Outside metals each face has its own zero, its vacuum level, so a change of binding energy between faces includes that of their potentials, and spectra wouldn't show it as it stands. Members can differ in their site and coverage, and their own records have the known errors."], "members": [{"member": "bare MgO(100)", "note": "1s of surface O bonded to 5 Mg, and to Ga of the species; its sort is unchecked against measurements", "r²SCAN": 0.56, "HSE06": 0.6, "PBEsol": 0.53}, {"member": "bare α-Al₂O₃(0001)", "note": "1s of surface O bonded to 3 Al, and to Ga of the species; its sort is unchecked against measurements", "r²SCAN": 0.7, "HSE06": 0.73, "PBEsol": 0.68}, {"member": "bare anatase TiO₂(101)", "note": "1s of surface O bonded to 2 Ti, and to Ga of the species; its sort is unchecked against measurements", "r²SCAN": 0.13, "HSE06": 0.11, "PBEsol": 0.13}, {"member": "bare monoclinic ZrO₂(-111)", "note": "3d5/2 of surface Zr bonded to 6 O, and to C of the species; its sort is unchecked against measurements", "r²SCAN": 0.18, "HSE06": 0.22, "PBEsol": 0.16}, {"member": "bare monoclinic HfO₂(-111)", "note": "4f7/2 of surface Hf bonded to 6 O, and to C of the species; its sort is unchecked against measurements", "r²SCAN": 0.07, "HSE06": 0.1, "PBEsol": 0.05}], "agreement": {"margin": 0.1, "all methods": {"on_each_member's_sign": {"agree": 4, "disagree": 0, "too_close_to_tell": 1}, "on_each_pair's_order": {"agree": 8, "disagree": 0, "too_close_to_tell": 2}}, "HSE06 against r²SCAN": {"on_each_member's_sign": {"agree": 4, "disagree": 0, "too_close_to_tell": 1}, "on_each_pair's_order": {"agree": 8, "disagree": 0, "too_close_to_tell": 2}, "mean_difference": 0.024, "mean_absolute_difference_as_percent_of_the_mean_size": 9.8, "mean_absolute_difference_in_changes_between_members_as_percent_of_their_mean_size": 7.7}, "PBEsol against r²SCAN": {"on_each_member's_sign": {"agree": 4, "disagree": 0, "too_close_to_tell": 1}, "on_each_pair's_order": {"agree": 8, "disagree": 0, "too_close_to_tell": 2}, "mean_difference": -0.018, "mean_absolute_difference_as_percent_of_the_mean_size": 5.5, "mean_absolute_difference_in_changes_between_members_as_percent_of_their_mean_size": 3.6}}}]}